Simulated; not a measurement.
{"formula": "Mg2ScWO6", "space_group": "P1", "property": "infrared spectrum", "method": {"name": "r²SCAN+U (U = 3 eV on W), from the harmonic vibrations at Γ and the Born charges, with those charges from Berry phases, and with the electronic permittivity in HSE06", "program": "dft", "known_error": "In our tests of r²SCAN on 200 measured infrared and Raman lines of 41 crystals, half of the frequencies were within 1.6% and nine in ten within 7%, soft ones worst, but no intensity was compared with a measurement; none of those tests was on a magnet."}, "notes": ["In our tests HSE06's electronic permittivity was 5% below the measured one in MnO, and 7 to 25% below PBEsol+U's in four oxides.", "By symmetry, the optical modes are 27A, seen in both Raman and infrared spectra.", "Only a few kinds of bond are examined in naming a mode's motion, so it may also stretch others.", "The lines are at their harmonic, transverse frequencies. Stability away from Γ wasn't calculated. Intensities are areas, averaged over directions and for a mole of the formula as it's written. A relative one has the largest as 100. Only the main shares of the kinetic energy are given.", "The values leave out spin–orbit coupling.", "The remaining notes are on the crystal's structure and ground state.", "The gap in r²SCAN+U may be too narrow, but a U on Mo or W can also open a gap in a crystal that is really a metal.", "The magnetic orders were compared without spin–orbit coupling, which is strong on W, and can change which is lowest.", "r²SCAN+U can choose the wrong magnetic order, or give one to a crystal that really has none.", "A U can give moments to a compound with one d electron that really has none, as it does the metal SrVO₃, and VO₂, whose ions really pair."], "caution": "Some of these results are doubtful; see the notes after them.", "structure": {"cell": {"a": 5.166, "b": 5.197, "c": 5.532, "alpha": 62.14, "beta": 62.84, "gamma": 60.59}, "sites": [["Mg", "1a", 0, 0, 0], ["Mg", "1a", 0.5027, 0.4853, 0.504], ["Sc", "1a", 0.2915, 0.2808, 0.1383], ["W", "1a", 0.7934, 0.7929, 0.6193], ["O", "1a", 0.056, 0.696, 0.818], ["O", "1a", 0.1793, 0.5836, 0.3327], ["O", "1a", 0.4081, 0.0714, 0.8177], ["O", "1a", 0.5933, 0.8849, 0.3381], ["O", "1a", 0.683, 0.4103, 0.8231], ["O", "1a", 0.8912, 0.1808, 0.3277]], "relaxed_in": "r²SCAN+U (U = 3 eV on W)", "starting_structure": "a calculated one from the Alexandria database"}, "values": {"infrared_active_lines": 27, "strongest_line_cm-1": 464, "its_intensity_km_per_mol": 928, "total_intensity_km_per_mol": 10648, "highest_polar_longitudinal_frequency_cm-1": 830, "lines": [{"frequency_cm-1": 199, "symmetry": "A", "relative_intensity": 7, "raman_active": true, "kinetic_energy": "Mg 45%, W 27%, Sc 16%"}, {"frequency_cm-1": 220, "symmetry": "A", "relative_intensity": 31, "raman_active": true, "kinetic_energy": "O 38%, W 28%, Mg 19%"}, {"frequency_cm-1": 229, "symmetry": "A", "relative_intensity": 19, "raman_active": true, "kinetic_energy": "O 32%, W 29%, Mg 20%"}, {"frequency_cm-1": 239, "symmetry": "A", "relative_intensity": 91, "raman_active": true, "kinetic_energy": "O 84%"}, {"frequency_cm-1": 246, "symmetry": "A", "relative_intensity": 35, "raman_active": true, "kinetic_energy": "O 50%, Sc 26%, Mg 17%"}, {"frequency_cm-1": 255, "symmetry": "A", "relative_intensity": 54, "raman_active": true, "kinetic_energy": "O 54%, Sc 32%"}, {"frequency_cm-1": 279, "symmetry": "A", "relative_intensity": 32, "raman_active": true, "kinetic_energy": "O 61%, Mg 21%"}, {"frequency_cm-1": 295, "symmetry": "A", "relative_intensity": 15, "raman_active": true, "kinetic_energy": "Mg 50%, O 34%"}, {"frequency_cm-1": 303, "symmetry": "A", "relative_intensity": 52, "raman_active": true, "kinetic_energy": "O 71%, Mg 21%"}, {"frequency_cm-1": 315, "symmetry": "A", "relative_intensity": 59, "raman_active": true, "kinetic_energy": "Mg 40%, O 31%, Sc 27%"}, {"frequency_cm-1": 321, "symmetry": "A", "relative_intensity": 12, "raman_active": true, "kinetic_energy": "Mg 40%, O 35%, Sc 23%"}, {"frequency_cm-1": 360, "symmetry": "A", "relative_intensity": 9, "raman_active": true, "kinetic_energy": "O 50%, Mg 35%"}, {"frequency_cm-1": 363, "symmetry": "A", "relative_intensity": 73, "raman_active": true, "kinetic_energy": "O 47%, Mg 45%"}, {"frequency_cm-1": 372, "symmetry": "A", "relative_intensity": 34, "raman_active": true, "kinetic_energy": "Mg 51%, O 32%"}, {"frequency_cm-1": 381, "symmetry": "A", "relative_intensity": 38, "raman_active": true, "kinetic_energy": "Mg 49%, O 31%, Sc 15%"}, {"frequency_cm-1": 409, "symmetry": "A", "relative_intensity": 30, "raman_active": true, "kinetic_energy": "O 69%, Mg 19%"}, {"frequency_cm-1": 411, "symmetry": "A", "relative_intensity": 25, "raman_active": true, "kinetic_energy": "O 66%, Mg 23%"}, {"frequency_cm-1": 444, "symmetry": "A", "relative_intensity": 63, "raman_active": true, "kinetic_energy": "O 80%, Mg 16%"}, {"frequency_cm-1": 464, "symmetry": "A", "relative_intensity": 100, "raman_active": true, "kinetic_energy": "O 85%"}, {"frequency_cm-1": 471, "symmetry": "A", "relative_intensity": 76, "raman_active": true, "kinetic_energy": "O 88%"}, {"frequency_cm-1": 511, "symmetry": "A", "relative_intensity": 61, "raman_active": true, "kinetic_energy": "O 92%"}, {"frequency_cm-1": 542, "symmetry": "A", "relative_intensity": 81, "raman_active": true, "kinetic_energy": "O 98%", "motion": "stretches W–O"}, {"frequency_cm-1": 556, "symmetry": "A", "relative_intensity": 41, "raman_active": true, "kinetic_energy": "O 96%"}, {"frequency_cm-1": 568, "symmetry": "A", "relative_intensity": 37, "raman_active": true, "kinetic_energy": "O 96%"}, {"frequency_cm-1": 603, "symmetry": "A", "relative_intensity": 4, "raman_active": true, "kinetic_energy": "O 97%", "motion": "stretches W–O"}, {"frequency_cm-1": 634, "symmetry": "A", "relative_intensity": 63, "raman_active": true, "kinetic_energy": "O 94%", "motion": "stretches W–O"}, {"frequency_cm-1": 792, "symmetry": "A", "relative_intensity": 5, "raman_active": true, "kinetic_energy": "O 99%", "motion": "stretches W–O"}]}, "ground_state": {"method": "r²SCAN+U", "program": "dft", "energy_above_hull_meV_per_atom": 57, "magnetic_order": "antiferromagnetic"}, "notes_on_the_results": {"notes": ["The second strongest line, at 239 cm⁻¹, is 91% as strong as the strongest, so a small error could make them change places.", "The Born charges, as means over directions and each element's atoms, are 2.09 for Mg, 4.33 for Sc, 5.95 for W and −2.41 for O. A line's dipole needn't follow from the mean Born charges, since their principal values run from 1.62 to 2.38 for Mg and from −4.21 to −1.41 for O.", "The remaining notes are on the crystal's structure and ground state.", "The lowest calculated mixture of competing phases rests on the fitted energy of W, with which that metal's compounds are usually off by 0.1 eV for each of its atoms, and seldom by over 0.3. Alloys and other metal-rich compounds of W are left out in r²SCAN+U, and one of them might lower the mixture."]}, "run_times": {"this_property": ["r²SCAN+U finite-difference Γ-point phonons with their ground state (20 atoms, 72 k-points, spin-polarised): 28 min on 16 vCPUs (Intel Xeon).", "r²SCAN+U single point with Berry-phase polarisation, 61 runs (20 atoms, 144 k-points, spin-polarised): 22 s to 1.7 min each on 16 vCPUs, summing to 50 min.", "HSE06 single point (20 atoms, 24 k-points, spin-polarised): 6.3 min on 16 vCPUs (Intel Xeon).", "HSE06 DFPT permittivity and Born charges with their ground state (20 atoms, 24 k-points, further k-points of its own for the field's response, spin-polarised): 8.7 min on 32 vCPUs (Intel Xeon).", "Together these used 27 vCPU-hours."]}}